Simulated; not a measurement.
{"formula": "BiInTaO6", "space_group": "P4_2nm", "property": "orbital make-up of the electronic states", "method": {"name": "r²SCAN, with Löwdin's projections of the states", "program": "our DFT code", "known_error": "In our tests on 61 crystals, our DFT code and VASP agreed within 0.05 eV on a centre and 1 point on a share nine times in ten, but another choice of orbitals often changes a share by 10 to 60% of itself, and typically moves a centre by 0.1 eV, or by 0.3 for an early metal's d and 0.7 for a metal's p."}, "notes": ["Our DFT code projects the states on free atoms' orbitals, made orthogonal by Löwdin's method, and our own script averages over energy, so counts and shares are approximate.", "A shell's centre is the mean energy of the middle 80% of its filled states, over all its element's atoms, and its marks are the means around their 10% and 90% points. Its count includes its share of the bonds, so a formally empty shell has one too.", "What a shell has below the lowest energy that is counted, as in the 2s bands of N, O and F, is left out, so its count can be short.", "Energies are from the Fermi level, and states are counted down to −12 eV, or −17 for Bi 6s and In 5s. A shell may have gaps between its marks, so its centre is a mean and needn't be a level. Weight in a distant band can pull a mark far out, and the centre too.", "Densities of states are of both spins, and are converged to about 5%, except beside narrow peaks and in dips. Those at the Fermi level are averaged over about 0.1 eV, so beside a steep edge they take in its tail.", "The rest of the states lies in shells that aren't named, such as most elements' outer s, or in no orbital, as between the atoms. Most metals' empty p shells aren't projected on, so their neighbours' counts and shares take in part of that weight.", "These states are calculated without spin–orbit coupling, which would split Bi 6p, In 5p and Ta 5d."], "caution": "The crystal's structure or ground state is in some doubt; see the notes after the results.", "structure": {"cell": {"a": 4.886, "c": 9.988}, "sites": [["Bi", "2a", 0, 0, 0], ["In", "2a", 0, 0, 0.3275], ["Ta", "2a", 0, 0, 0.667], ["O", "4c", 0.1814, 0.1814, 0.5045], ["O", "4c", 0.1923, 0.1923, 0.8088], ["O", "4c", 0.2103, 0.2103, 0.1648]], "relaxed_in": "r²SCAN", "starting_structure": "a calculated one from the Alexandria database"}, "values": {"filled_shells": {"Bi 6s": {"electrons_per_atom": 1.5, "centre_eV": -8.64, "lower_mark_eV": -10.0, "upper_mark_eV": -0.5}, "Bi 6p": {"electrons_per_atom": 1.1, "centre_eV": -4.79, "lower_mark_eV": -6.2, "upper_mark_eV": -2.8}, "In 5s": {"electrons_per_atom": 0.5, "centre_eV": -6.04, "lower_mark_eV": -6.7, "upper_mark_eV": -3.7}, "In 5p": {"electrons_per_atom": 0.7, "centre_eV": -4.36, "lower_mark_eV": -5.9, "upper_mark_eV": -2.5}, "Ta 5d": {"electrons_per_atom": 2.3, "centre_eV": -4.47, "lower_mark_eV": -6.2, "upper_mark_eV": -2.3}, "O 2p": {"electrons_per_atom": 4.9, "centre_eV": -3.23, "lower_mark_eV": -5.8, "upper_mark_eV": -1.6}}, "states_at_the_fermi_level_per_eV_per_atom": 0.19, "mean_states_per_eV_per_atom_in_ranges_from_the_fermi_level": {"−1.5 to 0 eV": 0.2, "−0.3 to 0 eV": 0.23, "0 to 0.3 eV": 0.2, "0 to 1.5 eV": 0.074}, "shares_at_the_fermi_level_percent": {"O 2p": 60, "Bi 6s": 23, "Ta 5d": 9, "Bi 6p": 1, "In 5p": 1, "In 5s": 1, "the rest": 5}, "states_at_the_fermi_level_per_eV_per_atom_of_its_element": {"Bi 6s": 0.4, "Bi 6p": 0.026, "In 5s": 0.01, "In 5p": 0.015, "Ta 5d": 0.16, "O 2p": 0.17}}, "ground_state": {"method": "r²SCAN", "program": "our DFT code", "energy_above_hull_meV_per_atom": 99, "magnetic_order": "none"}, "notes_on_the_results": {"notes": ["Within 1.5 eV of the Fermi level the density of states, per eV and atom and averaged over about 0.1 eV, is highest (0.83) at the lower end of that range. Within 1.5 eV of the Fermi level it is lowest (0.000) at the upper end of that range.", "The remaining notes are on the crystal's structure and ground state.", "By the formula's charges, its Bi has a partly filled s shell, so in the real crystal those ions may split into two valences and open a gap. In our tests BaBiO₃, SrBiO₃ and BiO₂ were metals with one Bi site, but had gaps in lower forms with two."]}, "run_times": {"this_property": ["Our DFT code, r²SCAN single point with density of states (18 atoms, 196 k-points, 1,372-point k-mesh for the density of states): 45 s on 16 vCPUs (AMD EPYC)."]}}